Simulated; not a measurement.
{"defect": "a vacancy of As", "place": "5.1 Å into the In₀.₅Al₀.₅As from interface 1, the (001) interface of In₀.₅Ga₀.₅As under In₀.₅Al₀.₅As", "stack": "In₀.₅Al₀.₅As on In₀.₅Ga₀.₅As(001)", "series": ["the As vacancy in a stack of In₀.₅Al₀.₅As on In₀.₅Ga₀.₅As(001), by its depth at interface 1, the (001) interface of In₀.₅Ga₀.₅As under In₀.₅Al₀.₅As"], "model": "The clean cell has 192 atoms and is 11.8 × 11.8 Å in the plane. It repeats 19 Å of In₀.₅Ga₀.₅As and 16 Å of In₀.₅Al₀.₅As, with no vacuum. The cell is a coherent (001) superlattice of 19 Å of In₀.₅Ga₀.₅As and 16 Å of In₀.₅Al₀.₅As, with InP's r²SCAN lattice constant in the plane (a = 5.907 Å). The In₀.₅Ga₀.₅As is stretched by 0.3%. The In₀.₅Al₀.₅As is stretched by 0.3%. An alloy is ordered, so that each site's four neighbours have their sublattice's mean composition, and its band edges differ somewhat from a random one's. It was built from the ideal lattices, and r²SCAN relaxed its atoms and its period.", "method": "Plane-wave PAW DFT in our DFT code, with waves that fade out about a cutoff of 510 eV and end at 561, the one k-point (¼, ¼, ¼) and 0.01 eV of Gaussian smearing. The meta-GGA r²SCAN and the screened hybrid HSE06 each relaxed all the atoms, at a fixed lattice. The learned potential PET-MAD, which knows no charge, relaxed 70 starts near this site and proposed 20 forms. Rough neutral single points, and then the relaxed states' orbitals, suggested which charges could be stable with the Fermi level between about -0.2 and 1.2 eV on HSE06's scale below. No charge past ±4 was tried, nor past ±2 in a cell that differs from the clean one only by an O atom or an added H. r²SCAN relaxed the likeliest forms, and some that were built by rule, with the charge +3, +2, +1, 0, −1, −2, −3 or −4. In each charge that it held, it also relaxed any new form among the lowest two that another learned potential found from those forms and 32 or more distortions. That search had two rounds, whose starts and forms are counted together, repeats included. The second had more and other distortions, and handed up to twice as many forms to r²SCAN. HSE06 relaxed the lowest of them and further starts, with the charge +1, 0, −1, −2 or −3. Each charge's lowest state was then solved again, in every functional, with a free spin and a search for lower electronic states. A charge counts only if it stays at the defect. Its periodic images are removed by this study's own solution of Komsa and Pasquarello's model, with a Gaussian charge and a fitted dipole between layers of calculated permittivity, lined up at the far atoms. As a check, HSE06 relaxed each state again in a cell of twice the area, without that search. A layer's band edges are calculated apart, in the same functional on a k-mesh, and lined up by the potential at its inner atoms. They are the bulk material's, and lack a thin layer's confinement, though a monolayer's are those of the lone sheet. A crystal's have r²SCAN's shift from spin–orbit coupling, which nothing else has, and a glass's lie in the tails of its bands. No energy has vibrations or temperature.", "known_errors": "Against 10 measured levels of dangling bonds at Si and SiC under SiO₂, HSE06 was 0.58 eV off on average (28% of the gap). That failed our check, as it did no better between like cases than predicting no change. On Si its +1/0 levels were on average 0.31 eV too low (28%), and its 0/−1 levels 0.13 eV too high (12%). On SiC those of a C adatom over a second-layer C, which may not be the measured centre, were 2.01 eV too high (62%). Against 46 measured levels of main-group defects in bulk crystals, placed in the middle of such stacks' channels, HSE06 gave a value for 43, and was 0.13 eV off on average (7% of the gap). That missed our marks, but beat predicting no change between like cases. Against 24 measured levels of transition metals placed likewise, HSE06 was 0.18 eV off on average (13% of the gap). That passed our check. Against 7 measured valence offsets of heterojunctions, HSE06 was 0.12 eV off on average (23% of their size). That missed our marks, but beat predicting no change between like cases. HSE06's isotropic hyperfine couplings were a median of 22% from 9 measured ones. That missed our marks, but beat predicting no change between like cases. This stack's HSE06 barrier for holes from In₀.₅Ga₀.₅As into In₀.₅Al₀.₅As, as a mean over its interfaces, is 0.00 eV (1%) over the median of 2 laboratories' measurements. A 4×4 k-mesh moved r²SCAN's formation energies of seven defects by up to 0.03 eV (about 1%) in a stack on Si that is 12 Å wide, and a Si vacancy's by 0.18 eV (about 5%) in one of 11 Å. The search for forms had one round unless the method says two, and it can miss a lower one, above all in a glass. After one round, a harder search put some charge over 0.1 eV lower in r²SCAN in 18 of 70 random defects, by 0.55 eV on average (19% of those formation energies) and up to 1.3. After two, a third round did so in 8 of 50 others, by 0.47 eV on average (23% of those formation energies) and up to 1.0. A state with fewer than two unpaired electrons had our DFT code's light search for lower electronic states, and its standard one lowered none of 180 such states. In 139 defects, VASP's r²SCAN levels on the same structures differed by 0.02 eV on average (0.8% of the first layer's HSE06 gap).", "notes": ["In HSE06's charge −3 a neighbouring In has moved into the vacant site and left its own, which makes another defect. So a level between such a charge and another joins two different defects.", "In HSE06 these atoms have left their sites in the clean stack, by up to 1.6 Å: in charge −2, In138. The energies and levels of such a charge include that rearrangement.", "A cell of twice the area moves HSE06's energy of charge −3 by +0.17 eV, so the values aren't converged to better than that.", "At a level outside the gap of In₀.₅Ga₀.₅As, one of the two charges would in time give its carrier to those bands. It stays at the defect here, since this thin cell's gap is wider or its own atoms hold it."], "conventions": "Edges, levels and orbitals count from each functional's own valence edge of In₀.₅Ga₀.₅As, where that layer comes nearest to the defect. A formation energy has the Fermi level there, and exchanges atoms with grey As. A solid element has its r²SCAN structure, with rVV10 for As, a dense k-mesh, and no spin unless it's Cr, Mn, Fe, Co or Ni. Atoms keep their numbers in the clean stack. The near atoms' places count from the defect's centre, with z across the layers. Each is at its periodic image nearest that, so a bond may cross the cell's edge. An IAO charge is an atom's charge in our DFT code's intrinsic atomic orbitals. A distortion includes any shift of whole layers against each other, which so small a cell can exaggerate.", "the_site_in_the_clean_stack_in_HSE06": {"atoms": [{"atom": "As129", "bonds_angstrom": ["Al 2.481", "Al 2.481", "In 2.623", "In 2.625"], "bond_angles_degrees": [104.8, 108.5, 109.7, 109.7, 109.8, 113.9], "iao_charge": -0.29}], "distances_between_its_neighbours_angstrom": [4.14, 4.16, 4.16, 4.18, 4.18, 4.18]}, "band_edges_eV": {"HSE06": {"In₀.₅Ga₀.₅As": {"valence": 0.0, "conduction": 0.51}, "In₀.₅Al₀.₅As": {"valence": -0.22, "conduction": 1.11}}, "HISS": {"In₀.₅Ga₀.₅As": {"valence": 0.0, "conduction": 0.83}, "In₀.₅Al₀.₅As": {"valence": -0.24, "conduction": 1.47}}, "TASK": {"In₀.₅Ga₀.₅As": {"valence": 0.0, "conduction": 0.82}, "In₀.₅Al₀.₅As": {"valence": -0.26, "conduction": 1.62}}, "r²SCAN": {"In₀.₅Ga₀.₅As": {"valence": 0.0, "conduction": 0.19}, "In₀.₅Al₀.₅As": {"valence": -0.22, "conduction": 0.85}}, "G₀W₀ from HSE06, in the bulk crystal, on HSE06's scale, with no like correction to the defect's levels": {"known_error": "G₀W₀'s edges aren't shown to be better than the hybrids'. It has no vertex terms or vibrations, its gap of Si is 1.41 eV, or 26% over the 1.12 measured at room temperature, and a start from r²SCAN made seven crystals' gaps 6 to 15% narrower.", "In₀.₅Ga₀.₅As": {"valence": -0.54, "conduction": 0.13}, "In₀.₅Al₀.₅As": {"valence": -0.81, "conduction": 0.78}}}, "lowest held charges as the Fermi level rises through the gap of In₀.₅Ga₀.₅As": {"HSE06": ["+1"], "HISS": ["+1"], "TASK": ["+1", "−1"], "r²SCAN": ["+1"]}, "charge_transition_levels": [{"charges": "+1/0", "eV": {"HSE06": 0.84, "HISS": 1.08, "TASK": 0.8, "r²SCAN": 0.58}, "against In₀.₅Ga₀.₅As": {"over the conduction edge": ["HSE06", "HISS", "r²SCAN"], "in the gap": ["TASK"]}, "in_HSE06": {"both_charges_can_be_the_lowest": false, "mass_weighted_distortion_angstrom_root_u": 6.5, "from the edges of In₀.₅Ga₀.₅As, eV": {"over_valence": 0.84, "under_conduction": -0.32}, "from the edges of In₀.₅Al₀.₅As, eV": {"over_valence": 1.06, "under_conduction": 0.27}, "at the fixed atoms of charge +1": {"vertical_level_eV": 1.25, "relaxation_energy_eV": 0.41}, "at the fixed atoms of charge 0": {"vertical_level_eV": 0.42, "relaxation_energy_eV": 0.42}, "eV in a cell of twice the area": 0.93}}, {"charges": "+1/−1", "eV": {"HSE06": 0.75, "HISS": 1.04, "TASK": 0.67, "r²SCAN": 0.53}, "against In₀.₅Ga₀.₅As": {"over the conduction edge": ["HSE06", "HISS", "r²SCAN"], "in the gap": ["TASK"]}, "in_HSE06": {"both_charges_can_be_the_lowest": true, "mass_weighted_distortion_angstrom_root_u": 14.6, "note": "The two charges differ in their bonds, so the distortion and any relaxation energy include that rebonding, which may have a barrier.", "from the edges of In₀.₅Ga₀.₅As, eV": {"over_valence": 0.75, "under_conduction": -0.23}, "from the edges of In₀.₅Al₀.₅As, eV": {"over_valence": 0.97, "under_conduction": 0.36}, "eV in a cell of twice the area": 0.73}}, {"charges": "0/−1", "eV": {"HSE06": 0.66, "HISS": 0.99, "TASK": 0.55, "r²SCAN": 0.48}, "against In₀.₅Ga₀.₅As": {"over the conduction edge": ["HSE06", "HISS", "r²SCAN"], "in the gap": ["TASK"]}, "in_HSE06": {"both_charges_can_be_the_lowest": false, "mass_weighted_distortion_angstrom_root_u": 11.5, "note": "The two charges differ in their bonds, so the distortion and any relaxation energy include that rebonding, which may have a barrier.", "from the edges of In₀.₅Ga₀.₅As, eV": {"over_valence": 0.66, "under_conduction": -0.14}, "from the edges of In₀.₅Al₀.₅As, eV": {"over_valence": 0.88, "under_conduction": 0.45}, "at the fixed atoms of charge 0": {"vertical_level_eV": 1.16, "relaxation_energy_eV": 0.5}, "at the fixed atoms of charge −1": {"vertical_level_eV": 0.11, "relaxation_energy_eV": 0.55}, "eV in a cell of twice the area": 0.54}}, {"charges": "−1/−2", "eV": {"HSE06": 1.31, "HISS": 1.48, "TASK": 1.39, "r²SCAN": 1.03}, "against In₀.₅Ga₀.₅As": {"over the conduction edge": ["HSE06", "HISS", "TASK", "r²SCAN"]}, "in_HSE06": {"both_charges_can_be_the_lowest": false, "note": "The two charges differ in their bonds, so the distortion and any relaxation energy include that rebonding, which may have a barrier.", "from the edges of In₀.₅Ga₀.₅As, eV": {"over_valence": 1.31, "under_conduction": -0.79}, "from the edges of In₀.₅Al₀.₅As, eV": {"over_valence": 1.53, "under_conduction": -0.2}, "at the fixed atoms of charge −2": {"vertical_level_eV": 0.72, "relaxation_energy_eV": 0.58}, "eV in a cell of twice the area": 1.42}}, {"charges": "−1/−3", "eV": {"HSE06": 1.21, "HISS": 1.38, "TASK": 1.24, "r²SCAN": 0.96}, "against In₀.₅Ga₀.₅As": {"over the conduction edge": ["HSE06", "HISS", "TASK", "r²SCAN"]}, "in_HSE06": {"both_charges_can_be_the_lowest": true, "mass_weighted_distortion_angstrom_root_u": 19.0, "note": "The two charges differ in their bonds, so the distortion and any relaxation energy include that rebonding, which may have a barrier.", "from the edges of In₀.₅Ga₀.₅As, eV": {"over_valence": 1.21, "under_conduction": -0.69}, "from the edges of In₀.₅Al₀.₅As, eV": {"over_valence": 1.43, "under_conduction": -0.09}, "eV in a cell of twice the area": 1.29}}, {"charges": "−2/−3", "eV": {"HSE06": 1.11, "HISS": 1.28, "TASK": 1.09, "r²SCAN": 0.89}, "against In₀.₅Ga₀.₅As": {"over the conduction edge": ["HSE06", "HISS", "TASK", "r²SCAN"]}, "in_HSE06": {"both_charges_can_be_the_lowest": false, "from the edges of In₀.₅Ga₀.₅As, eV": {"over_valence": 1.11, "under_conduction": -0.59}, "from the edges of In₀.₅Al₀.₅As, eV": {"over_valence": 1.33, "under_conduction": 0.01}, "at the fixed atoms of charge −2": {"vertical_level_eV": 1.4, "relaxation_energy_eV": 0.29}, "at the fixed atoms of charge −3": {"vertical_level_eV": 0.84, "relaxation_energy_eV": 0.26}, "eV in a cell of twice the area": 1.16}}], "U = E(q+1) + E(q−1) − 2E(q), in eV, by q": {"0": {"HSE06": -0.18, "HISS": -0.09, "TASK": -0.25, "r²SCAN": -0.11}, "−1": {"HSE06": 0.65, "HISS": 0.49, "TASK": 0.85, "r²SCAN": 0.56}, "−2": {"HSE06": -0.2, "HISS": -0.19, "TASK": -0.31, "r²SCAN": -0.15}}, "charge_states": [{"charge": "+1", "formation_energy_eV": {"HSE06": 2.59, "HISS": 2.82, "r²SCAN": 2.79}, "in_HSE06": {"net_spin_moment_mu_B": 0, "atoms": [{"atom": "Al126", "bonds_angstrom": {"As114": 2.405, "As117": 2.41, "As134": 2.412}, "bond_angles_degrees": [117.5, 118.5, 119.6], "iao_charge": 0.44, "iao_charge_in_the_clean_stack": 0.34}, {"atom": "Al141", "bonds_angstrom": {"As145": 2.405, "As149": 2.414, "As133": 2.415}, "bond_angles_degrees": [117.4, 117.5, 118.9], "iao_charge": 0.42, "iao_charge_in_the_clean_stack": 0.34}, {"atom": "In121", "bonds_angstrom": {"As135": 2.677, "As119": 2.681, "As113": 2.737, "In138": 3.076}, "bond_angles_degrees": [99.1, 99.5, 99.8, 100.2, 101.2, 148.4], "iao_charge": 0.12, "iao_charge_in_the_clean_stack": 0.25}, {"atom": "In138", "bonds_angstrom": {"As151": 2.672, "As136": 2.683, "As146": 2.737, "In121": 3.076}, "bond_angles_degrees": [99.1, 99.7, 100.2, 100.7, 101.0, 148.0], "iao_charge": 0.12, "iao_charge_in_the_clean_stack": 0.25}], "distances_across_the_defect_angstrom": {"In121–In138": 3.08, "Al141–In121": 4.26, "Al141–In138": 4.29, "Al126–In138": 4.34, "Al126–In121": 4.35, "Al126–Al141": 5.12}, "new_bonds_angstrom": {"In121–In138": 3.08}, "largest_move_of_a_host_atom_angstrom": {"within 5 Å": 0.57, "beyond": 0.2}, "localised_orbitals": [{"eV": 1.23, "spin": "both", "filling": 0.0, "share_on_the_near_atoms": 0.55, "largest_shares": {"Al126": 0.17, "In121": 0.1, "In138": 0.07, "In124": 0.04}}, {"eV": 1.43, "spin": "both", "filling": 0.0, "share_on_the_near_atoms": 0.52, "largest_shares": {"Al126": 0.12, "In121": 0.1, "In138": 0.09, "As113": 0.04}}, {"eV": 1.55, "spin": "both", "filling": 0.0, "share_on_the_near_atoms": 0.5, "largest_shares": {"Al141": 0.23, "In138": 0.05, "In121": 0.04}}], "included_correction_for_periodic_images_eV": 0.05, "near_atoms_angstrom": {"In121": [-1.49, -1.11, -1.07], "In138": [-1.5, 1.07, 1.1], "Al141": [1.59, -1.83, 1.77], "Al126": [1.63, 1.82, -1.81], "As146": [-0.06, 2.73, 2.73], "As113": [-0.05, -2.74, -2.73], "As117": [2.72, -0.02, -2.92], "As149": [2.72, -0.04, 2.92], "As134": [2.75, 2.95, 0.01], "As133": [2.74, -2.99, -0.01], "As119": [-3.16, -0.01, -2.86], "As136": [-3.16, 2.87, 0.01], "As151": [-3.16, -0.05, 2.88], "As114": [-0.06, 3.05, -3.0], "As145": [-0.07, -3.07, 3.01], "As135": [-3.15, -2.92, 0.0], "Al109": [1.3, -1.46, -4.38]}}, "change of HSE06's formation energy in a cell of twice the area, eV": 0.03}, {"charge": "0", "formation_energy_eV": {"HSE06": 3.43, "HISS": 3.91, "r²SCAN": 3.38}, "in_HSE06": {"net_spin_moment_mu_B": 1, "atoms": [{"atom": "Al126", "bonds_angstrom": {"As134": 2.459, "As114": 2.466, "As117": 2.52}, "bond_angles_degrees": [106.3, 109.1, 111.1], "iao_charge": 0.22, "iao_charge_in_the_clean_stack": 0.34}, {"atom": "Al141", "bonds_angstrom": {"As145": 2.407, "As133": 2.413, "As149": 2.418}, "bond_angles_degrees": [117.3, 117.4, 119.2], "iao_charge": 0.42, "iao_charge_in_the_clean_stack": 0.34}, {"atom": "In121", "bonds_angstrom": {"As135": 2.656, "As119": 2.681, "As113": 2.715, "In138": 3.043}, "bond_angles_degrees": [98.5, 101.3, 101.4, 102.3, 106.9, 140.4], "iao_charge": 0.12, "iao_charge_in_the_clean_stack": 0.25}, {"atom": "In138", "bonds_angstrom": {"As136": 2.714, "As146": 2.774, "As151": 2.822, "In121": 3.043}, "bond_angles_degrees": [90.8, 92.7, 95.1, 97.4, 102.5, 158.5], "iao_charge": 0.09, "iao_charge_in_the_clean_stack": 0.25}], "distances_across_the_defect_angstrom": {"In121–In138": 3.04, "Al126–In138": 3.38, "Al126–In121": 3.98, "Al141–In138": 4.19, "Al141–In121": 4.32, "Al126–Al141": 4.7}, "new_bonds_angstrom": {"In121–In138": 3.04}, "largest_move_of_a_host_atom_angstrom": {"within 5 Å": 0.81, "beyond": 0.21}, "hirshfeld_spins": {"Al126": 0.28, "In121": 0.13, "In138": 0.09, "As135": 0.05}, "hyperfine_couplings_MHz": [{"atom": "In121", "isotope": "In-115", "isotropic": 1758.9, "principal_values": [1722.3, 1733.3, 1821.0]}, {"atom": "Al126", "isotope": "Al-27", "isotropic": 462.9, "principal_values": [437.6, 438.8, 512.4]}, {"atom": "In138", "isotope": "In-115", "isotropic": -447.8, "principal_values": [-478.6, -468.1, -396.9]}, {"atom": "As135", "isotope": "As-75", "isotropic": 154.0, "principal_values": [140.0, 143.0, 178.8]}], "localised_orbitals": [{"eV": 0.44, "spin": "up", "filling": 1.0, "share_on_the_near_atoms": 0.68, "largest_shares": {"Al126": 0.23, "In121": 0.12, "In138": 0.08, "As135": 0.05}}, {"eV": 1.19, "spin": "down", "filling": 0.0, "share_on_the_near_atoms": 0.61, "largest_shares": {"Al126": 0.17, "In121": 0.13, "In138": 0.09, "As135": 0.05}}, {"eV": 1.51, "spin": "up", "filling": 0.0, "share_on_the_near_atoms": 0.52, "largest_shares": {"Al141": 0.1, "In138": 0.09, "In121": 0.09, "Al126": 0.05}}, {"eV": 1.73, "spin": "up", "filling": 0.0, "share_on_the_near_atoms": 0.43, "largest_shares": {"Al141": 0.11, "In138": 0.08, "In121": 0.04, "Al126": 0.04}}], "included_correction_for_periodic_images_eV": 0.0, "near_atoms_angstrom": {"In138": [-1.24, 1.09, 0.86], "In121": [-1.55, -1.21, -1.11], "Al126": [1.23, 1.62, -1.39], "Al141": [1.6, -1.84, 1.77], "As117": [2.6, 0.05, -2.81], "As146": [-0.03, 2.74, 2.73], "As113": [-0.06, -2.78, -2.74], "As149": [2.74, -0.03, 2.91], "As134": [2.73, 2.97, 0.01], "As133": [2.74, -3.0, -0.01], "As151": [-3.05, 0.04, 2.75], "As136": [-3.12, 2.85, 0.0], "As114": [-0.04, 3.04, -2.96], "As119": [-3.18, -0.01, -2.87], "As145": [-0.06, -3.06, 3.0], "As135": [-3.2, -2.97, 0.01], "Al109": [1.31, -1.43, -4.33]}}, "change of HSE06's formation energy in a cell of twice the area, eV": 0.12, "higher_forms_without_the_electronic_search": {"r²SCAN": [{"eV_higher": 0.16, "net_spin_moment_mu_B": 1, "new_bonds_angstrom": {"In121–In138": 3.04}}]}}, {"charge": "−1", "formation_energy_eV": {"HSE06": 4.09, "HISS": 4.9, "r²SCAN": 3.85}, "in_HSE06": {"net_spin_moment_mu_B": 0, "atoms": [{"atom": "Al126", "bonds_angstrom": {"As114": 2.463, "As134": 2.468, "As117": 2.591, "In138": 2.929}, "bond_angles_degrees": [97.9, 101.2, 103.0, 105.1, 111.5, 137.3], "iao_charge": 0.21, "iao_charge_in_the_clean_stack": 0.34}, {"atom": "Al141", "bonds_angstrom": {"As145": 2.451, "As133": 2.479, "As149": 2.583, "In121": 3.04}, "bond_angles_degrees": [97.9, 100.5, 102.9, 104.5, 111.7, 138.5], "iao_charge": 0.24, "iao_charge_in_the_clean_stack": 0.34}, {"atom": "In121", "bonds_angstrom": {"As135": 2.672, "As113": 2.698, "As119": 2.942, "Al141": 3.04}, "bond_angles_degrees": [87.4, 92.1, 100.7, 105.0, 107.9, 156.4], "iao_charge": 0.11, "iao_charge_in_the_clean_stack": 0.25}, {"atom": "In138", "bonds_angstrom": {"As146": 2.692, "As136": 2.699, "Al126": 2.929}, "bond_angles_degrees": [103.3, 103.8, 109.3], "iao_charge": 0.12, "iao_charge_in_the_clean_stack": 0.25}, {"atom": "As151", "bonds_angstrom": {"Al143": 2.483, "Al160": 2.519, "In153": 2.613}, "bond_angles_degrees": [101.8, 102.9, 104.7], "iao_charge": -0.32, "iao_charge_in_the_clean_stack": -0.29}], "distances_across_the_defect_angstrom": {"Al126–In138": 2.93, "Al141–In121": 3.04, "In121–In138": 3.36, "Al141–In138": 3.81, "Al126–In121": 3.9, "Al126–Al141": 4.26}, "new_bonds_angstrom": {"In121–Al141": 3.04, "Al126–In138": 2.93}, "broken_bonds_angstrom": {"In138–As151": 3.04}, "largest_move_of_a_host_atom_angstrom": {"within 5 Å": 0.94, "beyond": 0.21}, "localised_orbitals": [{"eV": 0.16, "spin": "both", "filling": 1.0, "share_on_the_near_atoms": 0.66, "largest_shares": {"Al126": 0.1, "In121": 0.09, "In138": 0.08, "Al141": 0.07}}, {"eV": 1.7, "spin": "both", "filling": 0.0, "share_on_the_near_atoms": 0.39, "largest_shares": {"Al141": 0.1, "In121": 0.09, "As119": 0.04, "In138": 0.03}}, {"eV": 1.81, "spin": "both", "filling": 0.0, "share_on_the_near_atoms": 0.34, "largest_shares": {"In138": 0.09, "Al126": 0.07, "In121": 0.04, "As151": 0.02}}], "included_correction_for_periodic_images_eV": 0.01, "near_atoms_angstrom": {"In138": [-0.99, 1.47, 0.77], "In121": [-1.12, -1.5, -0.81], "Al126": [1.09, 1.68, -1.29], "Al141": [1.06, -1.7, 1.3], "As117": [2.52, 0.07, -2.73], "As149": [2.52, -0.12, 2.74], "As151": [-2.96, 0.12, 2.64], "As119": [-2.97, -0.14, -2.64], "As146": [0.0, 2.89, 2.83], "As133": [2.69, -3.02, -0.02], "As113": [0.0, -2.91, -2.82], "As134": [2.72, 3.0, 0.02], "As114": [-0.05, 3.07, -2.97], "As136": [-3.15, 2.9, 0.01], "As145": [-0.07, -3.08, 2.98], "As135": [-3.19, -2.97, 0.01], "Al109": [1.33, -1.44, -4.3], "In153": [-1.66, -1.45, 4.29], "Al143": [-4.48, -1.45, 1.46], "Al160": [-4.46, 1.39, 4.22]}}, "change of HSE06's formation energy in a cell of twice the area, eV": 0.0, "higher_forms_without_the_electronic_search": {"r²SCAN": [{"eV_higher": 0.21, "net_spin_moment_mu_B": 0, "new_bonds_angstrom": {"In121–Al126": 2.84, "In121–In138": 3.18}, "broken_bonds_angstrom": {"In121–As135": 3.34}}, {"eV_higher": 0.29, "net_spin_moment_mu_B": 0, "new_bonds_angstrom": {"In121–In138": 3.01}}]}}, {"charge": "−2", "formation_energy_eV": {"HSE06": 5.39, "HISS": 6.37, "r²SCAN": 4.89}, "in_HSE06": {"net_spin_moment_mu_B": 1, "atoms": [{"atom": "Al126", "bonds_angstrom": {"As134": 2.463, "As114": 2.477, "As117": 2.553, "In138": 2.732}, "bond_angles_degrees": [99.7, 105.7, 108.1, 109.6, 112.0, 121.7], "iao_charge": 0.17, "iao_charge_in_the_clean_stack": 0.34}, {"atom": "Al141", "bonds_angstrom": {"As145": 2.46, "As149": 2.495, "As133": 2.526, "In138": 2.986}, "bond_angles_degrees": [94.8, 106.3, 107.4, 110.5, 113.4, 123.4], "iao_charge": 0.23, "iao_charge_in_the_clean_stack": 0.34}, {"atom": "In121", "bonds_angstrom": {"As135": 2.629, "As119": 2.709, "As113": 2.719, "In138": 2.924}, "bond_angles_degrees": [101.3, 102.4, 104.9, 105.5, 117.3, 122.4], "iao_charge": 0.13, "iao_charge_in_the_clean_stack": 0.25}, {"atom": "In138", "bonds_angstrom": {"Al126": 2.732, "As146": 2.871, "In121": 2.924, "Al141": 2.986}, "bond_angles_degrees": [81.4, 93.6, 98.3, 100.3, 102.5, 163.3], "iao_charge": -0.03, "iao_charge_in_the_clean_stack": 0.25}, {"atom": "As136", "bonds_angstrom": {"Al128": 2.459, "Al144": 2.498, "In122": 2.606}, "bond_angles_degrees": [100.6, 105.0, 105.6], "iao_charge": -0.32, "iao_charge_in_the_clean_stack": -0.29}, {"atom": "As151", "bonds_angstrom": {"Al143": 2.462, "Al160": 2.47, "In153": 2.596}, "bond_angles_degrees": [101.8, 102.5, 104.8], "iao_charge": -0.35, "iao_charge_in_the_clean_stack": -0.29}], "distances_across_the_defect_angstrom": {"Al126–In138": 2.73, "In121–In138": 2.92, "Al141–In138": 2.99, "Al141–In121": 3.85, "Al126–In121": 4.12, "Al126–Al141": 4.33}, "new_bonds_angstrom": {"In121–In138": 2.92, "Al126–In138": 2.73, "In138–Al141": 2.99}, "broken_bonds_angstrom": {"As136–In138": 3.23, "In138–As151": 3.37}, "largest_move_of_a_host_atom_angstrom": {"within 5 Å": 1.61, "beyond": 0.29}, "hirshfeld_spins": {"Al141": 0.19, "In138": 0.17, "In121": 0.13, "As119": 0.06}, "hyperfine_couplings_MHz": [{"atom": "In121", "isotope": "In-115", "isotropic": 1692.1, "principal_values": [1647.0, 1659.0, 1770.5]}, {"atom": "Al141", "isotope": "Al-27", "isotropic": 273.5, "principal_values": [252.1, 253.5, 314.9]}, {"atom": "In138", "isotope": "In-115", "isotropic": -205.0, "principal_values": [-283.5, -266.8, -64.8]}, {"atom": "As149", "isotope": "As-75", "isotropic": 150.7, "principal_values": [135.5, 138.6, 177.9]}], "localised_orbitals": [{"eV": 0.48, "spin": "up", "filling": 1.0, "share_on_the_near_atoms": 0.68, "largest_shares": {"Al126": 0.15, "In138": 0.13, "As151": 0.08, "Al141": 0.06}}, {"eV": 0.58, "spin": "down", "filling": 1.0, "share_on_the_near_atoms": 0.69, "largest_shares": {"Al126": 0.15, "In138": 0.14, "In121": 0.09, "As151": 0.07}}, {"eV": 0.76, "spin": "up", "filling": 1.0, "share_on_the_near_atoms": 0.7, "largest_shares": {"In121": 0.15, "Al141": 0.13, "In138": 0.12, "As119": 0.06}}, {"eV": 1.45, "spin": "down", "filling": 0.0, "share_on_the_near_atoms": 0.64, "largest_shares": {"Al141": 0.15, "In138": 0.13, "In121": 0.12, "As119": 0.05}}], "included_correction_for_periodic_images_eV": 0.09, "near_atoms_angstrom": {"In138": [-0.46, 0.8, 0.58], "In121": [-1.59, -1.31, -1.09], "Al141": [1.19, -1.49, 1.57], "Al126": [1.22, 1.69, -1.37], "As146": [-0.02, 2.69, 2.69], "As117": [2.59, 0.08, -2.8], "As133": [2.63, -2.92, 0.06], "As113": [-0.06, -2.82, -2.77], "As149": [2.73, -0.07, 2.93], "As151": [-3.0, 0.11, 2.7], "As136": [-3.01, 2.72, 0.12], "As134": [2.79, 3.02, -0.01], "As145": [-0.05, -3.04, 3.01], "As119": [-3.19, -0.02, -2.85], "As114": [-0.04, 3.1, -2.98], "As135": [-3.25, -3.0, 0.05], "Al109": [1.31, -1.42, -4.3], "In153": [-1.7, -1.45, 4.31], "In122": [-1.7, 4.39, -1.38], "Al128": [-4.51, 1.52, -1.42], "Al143": [-4.5, -1.45, 1.53], "Al160": [-4.47, 1.35, 4.26], "Al144": [-4.47, 4.29, 1.39]}}, "change of HSE06's formation energy in a cell of twice the area, eV": 0.11, "higher_forms_without_the_electronic_search": {"r²SCAN": [{"eV_higher": 0.12, "net_spin_moment_mu_B": 1, "new_bonds_angstrom": {"In121–Al126": 2.72, "In121–In138": 2.96, "In121–Al141": 2.83}, "broken_bonds_angstrom": {"As119–In121": 3.31, "In121–As135": 3.53}}, {"eV_higher": 0.41, "net_spin_moment_mu_B": 1, "new_bonds_angstrom": {"In121–In138": 3.02}}]}}, {"charge": "−3", "formation_energy_eV": {"HSE06": 6.5, "HISS": 7.66, "r²SCAN": 5.77}, "in_HSE06": {"net_spin_moment_mu_B": 0, "atoms": [{"atom": "Al126", "bonds_angstrom": {"As134": 2.475, "As114": 2.484, "As117": 2.547, "In138": 2.667}, "bond_angles_degrees": [99.2, 107.0, 108.6, 111.1, 114.4, 116.3], "iao_charge": 0.17, "iao_charge_in_the_clean_stack": 0.34}, {"atom": "Al141", "bonds_angstrom": {"As145": 2.471, "As149": 2.48, "As133": 2.542, "In138": 2.667}, "bond_angles_degrees": [99.5, 104.7, 109.2, 112.9, 115.0, 115.7], "iao_charge": 0.17, "iao_charge_in_the_clean_stack": 0.34}, {"atom": "In121", "bonds_angstrom": {"As135": 2.654, "As119": 2.68, "As113": 2.762, "In138": 2.802}, "bond_angles_degrees": [101.5, 102.9, 103.2, 113.3, 116.7, 117.2], "iao_charge": 0.1, "iao_charge_in_the_clean_stack": 0.25}, {"atom": "In138", "bonds_angstrom": {"Al141": 2.667, "Al126": 2.667, "In121": 2.802, "As146": 3.026}, "bond_angles_degrees": [95.8, 96.8, 99.5, 101.5, 110.5, 150.2], "iao_charge": -0.12, "iao_charge_in_the_clean_stack": 0.25}, {"atom": "As136", "bonds_angstrom": {"Al128": 2.45, "Al144": 2.459, "In122": 2.597}, "bond_angles_degrees": [100.0, 104.1, 105.9], "iao_charge": -0.35, "iao_charge_in_the_clean_stack": -0.29}, {"atom": "As151", "bonds_angstrom": {"Al160": 2.463, "Al143": 2.465, "In153": 2.597}, "bond_angles_degrees": [102.0, 102.2, 104.9], "iao_charge": -0.34, "iao_charge_in_the_clean_stack": -0.29}], "distances_across_the_defect_angstrom": {"Al141–In138": 2.67, "Al126–In138": 2.67, "In121–In138": 2.8, "Al126–In121": 4.06, "Al141–In121": 4.09, "Al126–Al141": 4.38}, "new_bonds_angstrom": {"In121–In138": 2.8, "Al126–In138": 2.67, "In138–Al141": 2.67}, "broken_bonds_angstrom": {"As136–In138": 3.7, "In138–As151": 3.56}, "largest_move_of_a_host_atom_angstrom": {"within 5 Å": 1.99, "beyond": 0.34}, "localised_orbitals": [{"eV": 0.71, "spin": "both", "filling": 1.0, "share_on_the_near_atoms": 0.69, "largest_shares": {"In138": 0.16, "Al126": 0.16, "Al141": 0.08, "As151": 0.06}}, {"eV": 0.9, "spin": "both", "filling": 1.0, "share_on_the_near_atoms": 0.7, "largest_shares": {"In121": 0.17, "In138": 0.15, "Al141": 0.08, "As119": 0.05}}], "included_correction_for_periodic_images_eV": 0.23, "near_atoms_angstrom": {"In138": [-0.16, 0.47, 0.54], "In121": [-1.66, -1.18, -1.15], "Al126": [1.23, 1.66, -1.4], "Al141": [1.28, -1.46, 1.68], "As146": [-0.03, 2.64, 2.65], "As117": [2.6, 0.06, -2.83], "As133": [2.62, -2.91, 0.09], "As113": [-0.1, -2.79, -2.77], "As151": [-2.99, 0.12, 2.69], "As134": [2.78, 3.0, -0.01], "As136": [-3.07, 2.73, 0.15], "As149": [2.83, -0.07, 3.03], "As114": [-0.06, 3.1, -2.96], "As145": [-0.02, -3.06, 3.05], "As119": [-3.29, 0.02, -2.91], "As135": [-3.24, -2.97, 0.01], "Al109": [1.29, -1.44, -4.3], "In153": [-1.68, -1.45, 4.29], "In122": [-1.73, 4.38, -1.34], "Al143": [-4.49, -1.45, 1.52], "Al128": [-4.55, 1.57, -1.42], "Al160": [-4.45, 1.35, 4.25], "Al144": [-4.5, 4.33, 1.37]}}, "change of HSE06's formation energy in a cell of twice the area, eV": 0.17, "higher_forms_without_the_electronic_search": {"r²SCAN": [{"eV_higher": 0.66, "net_spin_moment_mu_B": 0, "new_bonds_angstrom": {"In121–In138": 3.12, "Al126–In138": 2.94}}, {"eV_higher": 0.7, "net_spin_moment_mu_B": 0, "new_bonds_angstrom": {"In121–In138": 3.1, "In138–Al141": 2.93}}]}}], "charges_tried_and_not_held": {"r²SCAN": {"+2": "a hole lay in the stack's own filled states, wholly or in part", "−4": "an electron lay in the stack's own empty states, wholly or in part"}}, "agreement_of_the_functionals": {"formation_energies_of_one_sign": "5 of 5"}, "run_times": ["r²SCAN relaxation in our DFT code (192 atoms): 98 s on 16 vCPUs (AMD EPYC).", "search of the defect's forms with the learned potential PET-MAD, 2 runs (191 atoms): 154 to 196 s each on 16 vCPUs (AMD EPYC).", "r²SCAN single point with a search for lower states in our DFT code (192 atoms): 137 s on 32 vCPUs (AMD EPYC).", "r²SCAN rough single points on the proposed forms in our DFT code, 3 runs (191 atoms): 127 to 273 s each on 16 vCPUs (AMD EPYC, Intel Xeon, Intel Xeon 6975P-C).", "r²SCAN relaxation in our DFT code, 57 runs (191 to 192 atoms): 13 to 76 s each on one H100.", "relaxations with a learned potential, and not DFT, 10 runs (191 atoms): 6 to 13 s each on one shared H100.", "r²SCAN single point with a search for lower states in our DFT code, 5 runs (191 atoms): 18 to 20 s each on one H100.", "HSE06 relaxation in our DFT code (192 atoms): 211 s on 32 vCPUs (AMD EPYC).", "HSE06 single point with a search for lower states in our DFT code (192 atoms): 59 s on one H200.", "HSE06 relaxation in our DFT code, 12 runs (191 to 384 atoms): 21 to 211 s each on one H100.", "HSE06 single point with a search for lower states in our DFT code, 12 runs (191 atoms): 60 to 93 s each on one H100.", "HISS single point with a search for lower states in our DFT code, 6 runs (191 to 192 atoms): 80 to 94 s each on one H100.", "TASK single point with a search for lower states in our DFT code, 5 runs (191 atoms): 18 to 23 s each on one H100.", "TASK single point with a search for lower states in our DFT code (192 atoms): 144 s on 32 vCPUs (AMD EPYC)."]}